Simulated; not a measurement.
{"formula": "NbB", "space_group": "Cmcm", "property": "sound speeds, the Debye temperature, and rough estimates of the thermal conductivity", "method": {"name": "Christoffel's equation for sound, starting from the crystal as relaxed in revPBE", "program": "dft", "run_in": "revPBE", "by_quantity": ["Debye temperature, longitudinal speed of sound, transverse speed of sound: revPBE, from the elastic constants"], "in_general": "The elastic constants, from strained cells in the ground state's own method, give the speeds and the Debye temperature. Cahill's model gives the conductivity of a glass, and Slack's formula a rough one for the crystal, with no scattering calculated and the anharmonicity guessed from Poisson's ratio. In our test on 51 measured crystals, with r²SCAN's elastic constants, Slack's was typically off by a factor of 2.6, either way. The ground state's own program gives the stresses. Our own scripts fit the elastic constants to them, and apply the published formulas."}, "values": {"longitudinal_sound_speed_of_a_polycrystal_in_km/s": 8.35, "shear_sound_speed_of_a_polycrystal_in_km/s": 5.14, "Debye_mean_of_the_sound_speeds_in_km/s": 5.66, "highest_sound_speed_in_any_direction_in_km/s": 8.72, "lowest_sound_speed_in_any_direction_in_km/s": 4.72, "acoustic_impedance_of_a_polycrystal_in_MRayl": 62.1, "Debye_temperature_from_the_elastic_constants_in_K": 745, "least_lattice_thermal_conductivity_at_300_K_by_Cahill's_model_in_W/(m_K)": 1.48, "lattice_thermal_conductivity_at_300_K_by_Slack's_formula_in_W/(m_K)": null}, "structure": {"cell": {"a": 3.315, "b": 8.787, "c": 3.182}, "sites": [["Nb", "4c", 0, 0.1452, 0.25], ["B", "4c", 0, 0.4417, 0.25]], "relaxed_in": "revPBE", "starting_structure": "a measured one from the Crystallography Open Database"}, "notes_on_the_results": {"notes": ["Sound, from the elastic constants by the DFT code's revPBE: in a polycrystal 8.35 km/s lengthwise and 5.14 in shear, from a bulk modulus of 256 GPa, a shear modulus of 196 GPa and a density of 7.43 g/cm³. Its acoustic impedance is 62.1 MRayl.", "The three waves' speeds in km/s are 7.94, 5.65 and 5.27 along a; 8.22, 5.27 and 5.02 along b; 8.34, 5.65 and 5.02 along c. Over all directions they range from 4.72 to 8.72.", "Debye temperature: 745 K, from a mean speed of 5.66 km/s, which is over the single crystal's directions and weights the slowest waves most.", "Cahill's model gives 1.48 W/(m K) at 300 K for the conductivity that its lattice would have as a glass, which is roughly the least that it could have.", "In revPBE it is a metal, whose electrons carry and scatter heat, so Slack's estimate is left out."]}, "run_times": {"this_calculation": ["revPBE relaxation in a fixed cell for the elastic constants, 6 runs (4 atoms, 11,132 k-points): from 28 s (5 steps) to 48 s (4 steps) on 16 vCPUs, summing to 3.6 min."]}}